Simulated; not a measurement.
{"formula": "C13H10CdFNO5", "space_group": "P-1", "property": "effective masses", "method": {"name": "r²SCAN+rVV10 without spin–orbit coupling or phonons, as the bare bands' conductivity masses, averaged over each edge's carriers at 300 K", "program": "The DFT code and BoltzTraP2 26.3.1"}, "notes": ["A carrier's mass is the harmonic mean over directions.", "The distance to the next band is the least at one k-point, among the states within 0.1 eV of the edge.", "A density-of-states mass gives the effective density of states at 300 K, and can lie under the conductivity mass where a band isn't parabolic.", "Values are capped at 50 mₑ. A heavier mass is only rough, and the interpolation's noise can make it far too light.", "Coordinates of k are in the reciprocal axes of the conventional cell.", "The remaining notes are on the crystal's structure and ground state.", "The gap in r²SCAN+rVV10 is typically 20 to 30% too narrow, by our tests."], "caution": "Some of these results are doubtful; see the notes after them.", "values": {"electron_mass_mₑ": 12, "electron_masses_by_direction_mₑ": {"along a": 4.3, "normal to the ac plane": "over 50", "at 3° from the normal to the ab plane": "over 50"}, "electron_density_of_states_mass_mₑ": 9.0, "effective_density_of_conduction_states_at_300_K_per_cm3": 6.8e+20, "conduction_bottom_at": "zone-boundary point k = (0.5, 0.5, 0)", "distance_to_the_next_conduction_band_eV": 0.06, "hole_mass_mₑ": 43, "hole_masses_by_direction_mₑ": {"at 18° from [1−1−1]": 20, "at 4° from [11−1]": "over 50", "at 22° from [101]": "over 50"}, "hole_density_of_states_mass_mₑ": 14, "effective_density_of_valence_states_at_300_K_per_cm3": 1.3e+21, "valence_top_at": "zone-boundary point k = (0.5, 0, 0)", "distance_to_the_next_valence_band_eV": 0.08}, "structure": {"cell": {"a": 7.844, "b": 8.059, "c": 10.848, "alpha": 84.07, "beta": 72.27, "gamma": 75.67}, "sites": [["N", "2i", 0.1229, 0.1082, 0.123], ["H", "2i", 0.036, 0.7614, 0.3088], ["H", "2i", 0.0524, 0.7191, 0.9623], ["H", "2i", 0.0598, 0.6067, 0.6696], ["H", "2i", 0.0748, 0.5122, 0.1356], ["H", "2i", 0.102, 0.8285, 0.4942], ["H", "2i", 0.2652, 0.1329, 0.7415], ["H", "2i", 0.2612, 0.5701, 0.0816], ["H", "2i", 0.282, 0.922, 0.2132], ["H", "2i", 0.4041, 0.9112, 0.4075], ["H", "2i", 0.3845, 0.4464, 0.3238], ["Cd", "2i", 0.3535, 0.2352, 0.0087], ["C", "2i", 0.0104, 0.8767, 0.2502], ["C", "2i", 0.0384, 0.8344, 0.9019], ["C", "2i", 0.1476, 0.9656, 0.1977], ["C", "2i", 0.156, 0.0653, 0.7777], ["C", "2i", 0.1806, 0.9189, 0.856], ["C", "2i", 0.1905, 0.6432, 0.632], ["C", "2i", 0.2146, 0.7674, 0.5334], ["C", "2i", 0.3135, 0.437, 0.7928], ["C", "2i", 0.3351, 0.5657, 0.6833], ["C", "2i", 0.3487, 0.8598, 0.8991], ["C", "2i", 0.382, 0.8153, 0.4848], ["C", "2i", 0.4775, 0.2646, 0.4623], ["C", "2i", 0.5036, 0.6121, 0.6358], ["O", "2i", 0.1557, 0.4208, 0.8606], ["O", "2i", 0.2062, 0.4786, 0.1309], ["O", "2i", 0.3763, 0.7168, 0.9572], ["O", "2i", 0.4571, 0.9602, 0.8795], ["O", "2i", 0.4595, 0.3491, 0.8154], ["F", "2i", 0.3129, 0.2212, 0.5094]], "relaxed_in": "r²SCAN+rVV10", "starting_structure": "a measured one from the Crystallography Open Database"}, "ground_state": {"method": "r²SCAN+rVV10", "program": "dft", "energy_above_hull_meV_per_atom": 209, "magnetic_order": "none"}, "notes_on_the_results": {"notes": ["Electrons, whose edge lies at the zone-boundary point k = (0.5, 0.5, 0): 4.35 mₑ along a, 69 normal to the ac plane and 200 at 3° from the normal to the ab plane, with a harmonic mean of 12.0. Their density-of-states mass, with all bands and valleys, is 9.01 mₑ. At the edge's own wavevector, the next band lies 0.16 eV higher. Among the states within 0.1 eV of the edge, that vertical distance falls to about 0.06 eV.", "Holes, whose edge lies at the zone-boundary point k = (0.5, 0, 0): 20.1 mₑ at 18° from [1−1−1], 56 at 4° from [11−1] and 430 at 22° from [101], with a harmonic mean of 43.0. Their density-of-states mass, with all bands and valleys, is 13.9 mₑ. At the edge's own wavevector, the next band lies 0.20 eV lower. Among the states within 0.1 eV of the edge, that vertical distance falls to about 0.08 eV.", "The remaining notes are on the crystal's structure and ground state.", "Its volume ends 7% smaller than in the measured structure from which it began. The calculation leaves out thermal and zero-point expansion."], "on_the_method": {"known_error": "We have no test on bands as narrow as its electrons' and holes', whose masses depend strongly on the functional, and whose real carriers often hop as small polarons."}}, "run_times": {"this_property": ["r²SCAN+rVV10 single point with band energies, 4 runs (62 atoms, 18 k-points): from 19 s (bands at 46 k-points) to 52 s (bands at 320 k-points) on 16 vCPUs (AMD EPYC), summing to 2.9 min.", "BoltzTraP2, band interpolation and Boltzmann transport (62 atoms, 10 bands, 286 irreducible k-points): 3 s on 4 vCPUs (AMD EPYC).", "Together these used 46 vCPU-minutes."]}}